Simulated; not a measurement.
{"formula": "Ti2Ni3In2", "space_group": "R-3m", "property": "orbital make-up of the electronic states", "method": {"name": "r²SCAN, with Löwdin's projections of the states", "program": "our DFT code", "known_error": "In our tests on 61 crystals, our DFT code and VASP agreed within 0.05 eV on a centre and 1 point on a share nine times in ten, but another choice of orbitals often changes a share by 10 to 60% of itself, and typically moves a centre by 0.1 eV, or by 0.3 for an early metal's d and 0.7 for a metal's p."}, "notes": ["Our DFT code projects the states on free atoms' orbitals, made orthogonal by Löwdin's method, and our own script averages over energy, so counts and shares are approximate.", "A shell's centre is the mean energy of the middle 80% of its filled states, over all its element's atoms, and its marks are the means around their 10% and 90% points. Its count includes its share of the bonds, so a formally empty shell has one too.", "Energies are from the Fermi level, and states are counted down to −12 eV, or −17 for Ti 3d, In 5s and In 5p. A shell may have gaps between its marks, so its centre is a mean and needn't be a level. Weight in a distant band can pull a mark far out, and the centre too.", "Densities of states are of both spins, and are converged to about 5%, except beside narrow peaks and in dips. Those at the Fermi level are averaged over about 0.1 eV, so beside a steep edge they take in its tail.", "The rest of the states lies in shells that aren't named, such as most elements' outer s, or in no orbital, as between the atoms. Most metals' empty p shells aren't projected on, so their neighbours' counts and shares take in part of that weight.", "These states are calculated without spin–orbit coupling, which would split In 5p.", "The remaining notes are on the crystal's structure and ground state.", "r²SCAN can give a metal moments that are too large, or that the real one lacks, and can choose the wrong order."], "values": {"filled_shells": {"Ti 3d": {"electrons_per_atom": 2.9, "centre_eV": -2.43, "lower_mark_eV": -4.5, "upper_mark_eV": -0.5}, "Ni 3d": {"electrons_per_atom": 8.8, "centre_eV": -2.73, "lower_mark_eV": -3.9, "upper_mark_eV": -1.7}, "In 5s": {"electrons_per_atom": 1.1, "centre_eV": -6.62, "lower_mark_eV": -9.2, "upper_mark_eV": -2.7}, "In 5p": {"electrons_per_atom": 2.5, "centre_eV": -3.59, "lower_mark_eV": -7.4, "upper_mark_eV": -0.9}}, "states_at_the_fermi_level_per_eV_per_atom": 0.42, "mean_states_per_eV_per_atom_in_ranges_from_the_fermi_level": {"−1.5 to 0 eV": 0.49, "−0.3 to 0 eV": 0.31, "0 to 0.3 eV": 0.75, "0 to 1.5 eV": 1.04}, "shares_at_the_fermi_level_percent": {"Ni 3d": 40, "Ti 3d": 39, "In 5p": 7, "In 5s": 5, "the rest": 9}, "states_at_the_fermi_level_per_eV_per_atom_of_its_element": {"Ti 3d": 0.57, "Ni 3d": 0.39, "In 5s": 0.075, "In 5p": 0.096}}, "structure": {"cell": {"a": 4.263, "c": 20.914}, "sites": [["Ti", "6c", 0, 0, 0.3781], ["Ni", "3a", 0, 0, 0], ["Ni", "6c", 0, 0, 0.2635], ["In", "6c", 0, 0, 0.1287]], "relaxed_in": "r²SCAN", "starting_structure": "a calculated one from the Alexandria database"}, "ground_state": {"method": "r²SCAN", "program": "our DFT code", "energy_above_hull_meV_per_atom": 71, "magnetic_order": "antiferromagnetic"}, "notes_on_the_results": {"notes": ["Within 1.5 eV of the Fermi level the density of states, per eV and atom and averaged over about 0.1 eV, is highest (1.37) at +1.30 eV. Within 1.5 eV of the Fermi level it is lowest (0.26) at −0.10 eV."]}, "run_times": {"this_property": ["Our DFT code, r²SCAN single point with density of states (14 atoms, 10×10×10 k-mesh, 18×18×18 k-mesh for the density of states, spin-polarised): 73 s on 16 vCPUs (AMD EPYC)."]}}